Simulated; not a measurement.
{"property": "hyperfine couplings of a paramagnetic defect, as ESR and ENDOR would see them", "host": "wurtzite GaN", "formula": "GaN", "defect": "Sc on a site of Ga next to an interstitial F", "symbol": "Sc_Ga–F_i", "charge": 0, "spin_S": "1/2", "method": "Every coupling is calculated by DFT, and not measured, in the plane-wave PAW program VASP 6.6.1 (a patched build), with the tensors as in Szász, Hornos, Marsman and Gali (Phys. Rev. B 88, 075202). Each is under its method's name: the screened hybrid HSE06; DD-PBE0, an unscreened hybrid with a share of 1/ε∞ = 0.184 of exact exchange (with ε∞ from r²SCAN in our DFT code); the meta-GGA r²SCAN; or the GGA PBEsol. With less exact exchange a trapped carrier tends to spread further. The cell has 156 sites, on r²SCAN's lattice from our DFT code, with the Γ point alone, a cutoff of 405 eV and the PAW files F, Ga_d_GW, N and Sc_sv. The starting structure and the spin came from an earlier search over sites, shapes and spins, in r²SCAN and HSE06 in our DFT code. HSE06 relaxed it at that spin, aiming at forces under 0.05 eV/Å. Each method was then made self-consistent at that one structure and spin, from HSE06's orbitals. To show the one k-point's error, which is probably smaller in the hybrids, PBEsol was also run on a 2×2×2 Monkhorst–Pack mesh. The contact term includes VASP's perturbative term for the core's polarisation at F, N and Sc, which VASP finds with a GGA's potential in every method. It leaves out the frozen core's polarisation at Ga. The calculation is scalar-relativistic, with no spin–orbit coupling, and so has no g shift and no orbital term. It has no vibrations either. Nuclear spins, moments and abundances are from EasySpin's table, after Stone (IAEA INDC(NDS)-0658 and 0650).", "lab_check": "For nuclei other than transition-metal guests' own, the method passed its check against 73 measured couplings of 45 centres: HSE06's median error in a coupling's size was 7%, with 65 within 30%. DD-PBE0's was 7%, r²SCAN's 10% and PBEsol's 19%. HSE06's median error in 16 measured quadrupole couplings' sizes was 8%, and 58 of 71 centres had the point group of their source's model. Signs weren't checked, and many of the measured values were read from abstracts or from others' tables. Another 8 measured centres have no finished calculation.", "known_error": "In tests in HSE06 on a few centres, the largest coupling of the atom with the most spin changed by up to 7% in a cell twice as large (5 centres, in SiC, AlN, Si₃N₄ and HfO₂), by up to 3% with a higher cutoff and finer grids (9 centres), and by under 1% when relaxed further (10). In the first two of those tests, weaker couplings changed by up to 11% and 6%. All of those were at the Γ point. For five more centres in smaller cells of InGaZnO₄, In₂O₃ and ZnO, three of them at a mean-value point, the higher cutoff and finer grids changed none by over 4%. In narrower gaps the spin reaches further, and the errors are larger: for Se⁺ in Si, in PBEsol, 512 sites on a mesh changed the nearest Si's coupling by about 20%, and a weaker one by over a factor of two. Each PAW file was tested on a few small radicals or free ions, against all-electron X2C in PySCF in the same functional, with the coupling's operator by our own code. Each isotope below has VASP's error in a for the worst test with s-like spin, and for the worst with pure p or d spin, whose a comes from polarisation alone, where there was such a test. Those errors are percentages of the all-electron HSE06 value, and a positive one lies on the side away from zero. With p or d spin, much of r²SCAN's and PBEsol's difference from HSE06 in a is this error in the core's treatment, so b and the atoms' spins compare the functionals more fairly. The field gradients weren't tested in that way. Quadrupole couplings of B, Zn, Ga, Ge and In may be somewhat off. Searching 61 defects again, with three times the random moves, found a lower state at 7 of their 183 stable charges (4%).", "definitions": "Couplings are for H = S·A·I, with the state's whole spin S, and include the sign of the isotope's magnetic moment. The isotropic part a is the contact term. The axial part b is half of the dipolar principal value of largest size, so an axial tensor has a + 2b along its axis and a − b across it. At g = 2, 28.0 MHz splits a line by 1 mT. Vzz is the electric field gradient's principal value of largest size, and η is |Vxx − Vyy|/|Vzz|. In the methods other than HSE06, b and Vzz are from the principal values whose axes lie nearest to HSE06's. An atom's spin is the net spin, in electrons, of all the space that is nearer to it than to any other atom, so a vacancy's is shared among its neighbours. The parts by angular momentum are those within its PAW sphere, which misses much of a diffuse orbital and can take in some of a neighbour's. Places are in Å from the defect's middle. They and the axes are in the Cartesian frame of the primitive cell below. A small v is a vacancy.", "notes": ["In the search this charge was never the lowest, at any Fermi level in the gap, so it would be seen only out of equilibrium, as after light or irradiation."], "structure_in_HSE06": {"in_words": "One Sc lies 0.64 Å from a 4-fold site of Ga, with 1 F at 1.94 Å and 4 N at 2.04 to 2.46 Å. One F lies between the sites, with 1 Sc at 1.94 Å, 6 N at 2.17 to 2.77 Å and 4 Ga at 2.30 to 2.47 Å. Those two atoms are 1.94 Å apart.", "atoms_as_element_x_y_z_spin": ["Sc -0.54 -0.31 -0.74 0.00", "F 0.54 0.31 0.74 0.07", "N -2.32 -1.33 -0.78 0.00", "N -0.65 1.74 -0.92 0.00", "N 1.18 -1.44 -0.92 0.00", "N -0.69 -0.39 2.38 0.81", "Ga 0.96 2.41 -0.09 0.00", "Ga 2.57 -0.37 -0.09 0.00", "N -0.60 -0.35 -3.20 0.00", "Ga 1.03 -1.29 2.55 -0.01", "Ga -0.60 1.54 2.55 -0.01", "N 2.62 -0.38 1.89 0.00", "N 0.98 2.46 1.89 0.00"]}, "spin_on_all_atoms_by_element": {"HSE06": {"F": 0.07, "Ga": -0.01, "N": 0.94, "Sc": 0.0}, "DD-PBE0": {"F": 0.08, "Ga": -0.01, "N": 0.93, "Sc": 0.0}, "r²SCAN": {"F": 0.08, "Ga": -0.01, "N": 0.94, "Sc": 0.0}, "PBEsol": {"F": 0.09, "Ga": 0.01, "N": 0.91, "Sc": 0.0}, "PBEsol on the mesh": {"F": 0.09, "Ga": 0.01, "N": 0.9, "Sc": 0.0}}, "isotopes": {"¹⁹F": {"I": "1/2", "γ/2π_MHz/T": 40.078, "natural_abundance_percent": 100.0, "tests_on_radicals": {"with s-like spin": {"all_electron_a_in_HSE06_MHz": 999, "VASP's_error_percent": {"HSE06": -1, "r²SCAN": 7, "PBEsol": 0}}, "with pure p spin": {"all_electron_a_in_HSE06_MHz": 153, "VASP's_error_percent": {"HSE06": 32, "r²SCAN": 205, "PBEsol": 59}}, "VASP's_error_in_b_in_HSE06_percent": 1}}, "⁴⁵Sc": {"I": "7/2", "γ/2π_MHz/T": 10.359, "Q_barn": -0.22, "natural_abundance_percent": 100.0, "tests_on_radicals": {"with pure d spin": {"all_electron_a_in_HSE06_MHz": -230, "VASP's_error_percent": {"HSE06": 3, "r²SCAN": -24, "PBEsol": 4}}, "with s-like spin": {"all_electron_a_in_HSE06_MHz": 1569, "VASP's_error_percent": {"HSE06": -4, "r²SCAN": 1, "PBEsol": -4}}, "VASP's_error_in_b_in_HSE06_percent": 13}}, "¹⁴N": {"I": "1", "γ/2π_MHz/T": 3.078, "Q_barn": 0.02044, "natural_abundance_percent": 99.632, "tests_on_radicals": {"with s-like spin": {"all_electron_a_in_HSE06_MHz": 127, "VASP's_error_percent": {"HSE06": 2, "r²SCAN": 13, "PBEsol": 5}}, "with pure p spin": {"all_electron_a_in_HSE06_MHz": 26.2, "VASP's_error_percent": {"HSE06": 6, "r²SCAN": 67, "PBEsol": 22}}, "VASP's_error_in_b_in_HSE06_percent": 3}}, "⁶⁹Ga": {"I": "3/2", "γ/2π_MHz/T": 10.248, "Q_barn": 0.171, "natural_abundance_percent": 60.108, "tests_on_radicals": {"with s-like spin": {"all_electron_a_in_HSE06_MHz": 1783, "VASP's_error_percent": {"HSE06": -1, "r²SCAN": -3, "PBEsol": 0}}, "with pure p spin": {"all_electron_a_in_HSE06_MHz": -310, "VASP's_error_percent": {"HSE06": 22, "r²SCAN": 31, "PBEsol": 5}}, "VASP's_error_in_b_in_HSE06_percent": -2}}}, "about_the_shells": "No symmetry was imposed on the runs. The approximate point group has those of the crystal's operations that keep the nearby atoms within 0.07 Å (0.2 Å in a flexible network, if its bonds match), and the main spins and their couplings within 15%, in HSE06 or on a mesh if one was run. Spins and tensors are averaged over it, since the supercell and its k-point often have less symmetry than the defect. Where they split like nuclei by more than that, the group found is too low. A shell is the nuclei of one element that lie about as far from the defect's middle and whose principal values match within about 5% of the largest, by symmetry or by chance. Its values are their mean, and its place, neighbours and axis are those of one of them. Only the defect's own atoms, those with the most spin and the most strongly coupled are given, and none that lies nearly as close to the defect's image in the next cell. The values are for one frozen structure, whose spin can be gathered on fewer atoms than ESR finds. A real centre that hops or tunnels between like distortions shows their average, and one on another of the host's sites may differ.", "approximate_point_group": "Cs", "shells": [{"nucleus": "¹⁹F", "count": 1, "role": "the defect's own", "place_Å": "0.54 0.31 0.74", "from_the_nearest_atom_with_the_most_spin_Å": 2.17, "neighbours": "1 Sc at 1.94 Å and 1 N at 2.17 Å", "spin_on_each_atom": {"HSE06": 0.074, "DD-PBE0": 0.077, "r²SCAN": 0.078, "PBEsol": 0.09, "PBEsol on the mesh": 0.091}, "spin_in_its_sphere_in_HSE06": {"s": 0.003, "p": 0.066}, "isotropic_a_MHz": {"HSE06": 317, "DD-PBE0": 301, "r²SCAN": 330, "PBEsol": 244, "PBEsol on the mesh": 244}, "core's_part_of_a_in_HSE06_MHz": -98.1, "axial_b_MHz": {"HSE06": 146, "DD-PBE0": 152, "r²SCAN": 154, "PBEsol": 169, "PBEsol on the mesh": 171}, "principal_values_in_HSE06_MHz": [610, 171, 170], "axis_of_b_in_HSE06": "-0.65 -0.38 0.66"}, {"nucleus": "⁴⁵Sc", "count": 1, "role": "the defect's own", "place_Å": "-0.54 -0.31 -0.74", "from_the_nearest_atom_with_the_most_spin_Å": 3.12, "neighbours": "1 F at 1.94 Å and 4 N at 2.04 to 2.46 Å", "spin_on_each_atom": {"HSE06": -0.002, "DD-PBE0": -0.001, "r²SCAN": -0.002, "PBEsol": -0.001, "PBEsol on the mesh": -0.001}, "spin_in_its_sphere_in_HSE06": {"s": -0.001, "d": -0.003}, "isotropic_a_MHz": {"HSE06": -7.87, "DD-PBE0": -7.76, "r²SCAN": -9.34, "PBEsol": -5.92, "PBEsol on the mesh": -6.33}, "core's_part_of_a_in_HSE06_MHz": 0.3, "axial_b_MHz": {"HSE06": 0.69, "DD-PBE0": 0.7, "r²SCAN": 0.6, "PBEsol": 0.69, "PBEsol on the mesh": 0.65}, "principal_values_in_HSE06_MHz": [-8.77, -8.35, -6.49], "axis_of_b_in_HSE06": "0.18 0.10 0.98", "quadrupole_coupling_eQVzz/h_MHz": {"HSE06": -51.4, "DD-PBE0": -51.4, "r²SCAN": -51.3, "PBEsol": -50.4, "PBEsol on the mesh": -50.4}, "η_in_HSE06": 0.36}, {"nucleus": "¹⁴N", "count": 1, "role": "the one with the most spin in HSE06", "place_Å": "-0.69 -0.39 2.38", "neighbours": "3 Ga at 1.89 to 1.95 Å and 1 F at 2.17 Å", "spin_on_each_atom": {"HSE06": 0.809, "DD-PBE0": 0.791, "r²SCAN": 0.788, "PBEsol": 0.706, "PBEsol on the mesh": 0.709}, "spin_in_its_sphere_in_HSE06": {"s": 0.022, "p": 0.541}, "isotropic_a_MHz": {"HSE06": 32.9, "DD-PBE0": 30.2, "r²SCAN": 58.6, "PBEsol": 24.5, "PBEsol on the mesh": 24.4}, "core's_part_of_a_in_HSE06_MHz": -39.9, "axial_b_MHz": {"HSE06": 39.0, "DD-PBE0": 38.4, "r²SCAN": 38.6, "PBEsol": 33.9, "PBEsol on the mesh": 34.1}, "principal_values_in_HSE06_MHz": [111, -6.17, -6.04], "axis_of_b_in_HSE06": "-0.19 -0.11 0.98", "quadrupole_coupling_eQVzz/h_MHz": {"HSE06": 4.0, "DD-PBE0": 3.89, "r²SCAN": 3.78, "PBEsol": 3.19, "PBEsol on the mesh": 3.21}, "η_in_HSE06": 0.0}, {"nucleus": "⁶⁹Ga", "count": 1, "place_Å": "-2.32 -1.34 2.53", "from_the_nearest_atom_with_the_most_spin_Å": 1.89, "neighbours": "4 N at 1.89 to 1.96 Å", "spin_on_each_atom": {"HSE06": -0.003, "DD-PBE0": -0.002, "r²SCAN": -0.004, "PBEsol": 0.001, "PBEsol on the mesh": 0.001}, "spin_in_its_sphere_in_HSE06": {"s": -0.006, "p": -0.009, "d": 0.011}, "isotropic_a_MHz": {"HSE06": -103, "DD-PBE0": -98.3, "r²SCAN": -105, "PBEsol": -84.5, "PBEsol on the mesh": -84.3}, "axial_b_MHz": {"HSE06": 2.86, "DD-PBE0": 2.91, "r²SCAN": 2.3, "PBEsol": 2.6, "PBEsol on the mesh": 2.63}, "principal_values_in_HSE06_MHz": [-107, -105, -97.5], "axis_of_b_in_HSE06": "0.85 0.49 0.17", "quadrupole_coupling_eQVzz/h_MHz": {"HSE06": 17.9, "DD-PBE0": 17.8, "r²SCAN": 17.5, "PBEsol": 17.6, "PBEsol on the mesh": 17.7}, "η_in_HSE06": 0.34}, {"nucleus": "⁶⁹Ga", "count": 2, "place_Å": "1.03 -1.29 2.55", "from_the_nearest_atom_with_the_most_spin_Å": 1.95, "neighbours": "4 N at 1.95 Å", "spin_on_each_atom": {"HSE06": -0.007, "DD-PBE0": -0.006, "r²SCAN": -0.008, "PBEsol": -0.005, "PBEsol on the mesh": -0.005}, "spin_in_its_sphere_in_HSE06": {"s": -0.004, "p": -0.01, "d": 0.004}, "isotropic_a_MHz": {"HSE06": -76.5, "DD-PBE0": -72.2, "r²SCAN": -76.5, "PBEsol": -67.1, "PBEsol on the mesh": -65.7}, "axial_b_MHz": {"HSE06": -1.92, "DD-PBE0": -1.73, "r²SCAN": -2.36, "PBEsol": -1.42, "PBEsol on the mesh": -1.42}, "principal_values_in_HSE06_MHz": [-80.4, -75.4, -73.8], "axis_of_b_in_HSE06": "0.83 -0.55 0.02", "quadrupole_coupling_eQVzz/h_MHz": {"HSE06": 17.3, "DD-PBE0": 17.1, "r²SCAN": 16.8, "PBEsol": 15.6, "PBEsol on the mesh": 15.7}, "η_in_HSE06": 0.62}, {"nucleus": "⁶⁹Ga", "count": 1, "place_Å": "-0.61 -0.35 5.07", "from_the_nearest_atom_with_the_most_spin_Å": 2.7, "neighbours": "4 N at 1.95 to 1.96 Å", "spin_on_each_atom": {"HSE06": -0.001, "DD-PBE0": -0.001, "r²SCAN": -0.002, "PBEsol": 0.001, "PBEsol on the mesh": 0.001}, "spin_in_its_sphere_in_HSE06": {"s": -0.002, "p": -0.004, "d": 0.002}, "isotropic_a_MHz": {"HSE06": -24.9, "DD-PBE0": -22.3, "r²SCAN": -24.9, "PBEsol": -12.8, "PBEsol on the mesh": -13.6}, "axial_b_MHz": {"HSE06": 0.71, "DD-PBE0": 0.71, "r²SCAN": 0.61, "PBEsol": 0.86, "PBEsol on the mesh": 0.9}, "principal_values_in_HSE06_MHz": [-26.1, -25.1, -23.5], "axis_of_b_in_HSE06": "-0.34 -0.20 0.92", "quadrupole_coupling_eQVzz/h_MHz": {"HSE06": 4.3, "DD-PBE0": 4.22, "r²SCAN": 4.32, "PBEsol": 3.91, "PBEsol on the mesh": 4.02}, "η_in_HSE06": 0.8}, {"nucleus": "¹⁴N", "count": 1, "place_Å": "-2.23 -1.29 4.49", "from_the_nearest_atom_with_the_most_spin_Å": 2.77, "neighbours": "4 Ga at 1.93 to 1.96 Å", "spin_on_each_atom": {"HSE06": 0.073, "DD-PBE0": 0.076, "r²SCAN": 0.08, "PBEsol": 0.092, "PBEsol on the mesh": 0.092}, "spin_in_its_sphere_in_HSE06": {"s": 0.005, "p": 0.053}, "isotropic_a_MHz": {"HSE06": 13.3, "DD-PBE0": 12.8, "r²SCAN": 15.0, "PBEsol": 11.9, "PBEsol on the mesh": 12.1}, "core's_part_of_a_in_HSE06_MHz": -3.81, "axial_b_MHz": {"HSE06": 3.99, "DD-PBE0": 4.16, "r²SCAN": 4.37, "PBEsol": 4.78, "PBEsol on the mesh": 4.76}, "principal_values_in_HSE06_MHz": [21.2, 9.34, 9.22], "axis_of_b_in_HSE06": "-0.52 -0.30 0.80", "quadrupole_coupling_eQVzz/h_MHz": {"HSE06": 0.23, "DD-PBE0": 0.22, "r²SCAN": 0.21, "PBEsol": 0.18, "PBEsol on the mesh": 0.16}, "η_in_HSE06": 0.09}, {"nucleus": "⁶⁹Ga", "count": 2, "place_Å": "-2.21 -3.13 5.10", "from_the_nearest_atom_with_the_most_spin_Å": 4.15, "neighbours": "4 N at 1.94 to 1.95 Å", "spin_on_each_atom": {"HSE06": 0.002, "DD-PBE0": 0.003, "r²SCAN": 0.003, "PBEsol": 0.004, "PBEsol on the mesh": 0.004}, "spin_in_its_sphere_in_HSE06": {"p": 0.001, "d": 0.001}, "isotropic_a_MHz": {"HSE06": -2.97, "DD-PBE0": -2.58, "r²SCAN": -4.02, "PBEsol": -2.25, "PBEsol on the mesh": -1.71}, "axial_b_MHz": {"HSE06": 1.62, "DD-PBE0": 1.76, "r²SCAN": 1.84, "PBEsol": 2.26, "PBEsol on the mesh": 2.28}, "principal_values_in_HSE06_MHz": [-4.8, -4.37, 0.26], "axis_of_b_in_HSE06": "-0.22 0.97 -0.12", "quadrupole_coupling_eQVzz/h_MHz": {"HSE06": -1.2, "DD-PBE0": -1.17, "r²SCAN": -1.19, "PBEsol": -1.19, "PBEsol on the mesh": -1.19}, "η_in_HSE06": 0.44}], "agreement_between_methods": {"about": "Each is against HSE06. The overlap is 1 − Σ|s − s′|/Σ(|s| + |s′|) over all atoms, and is 1 where their spins are the same. The counts and the mean are over the shells above that have a principal value of 5 MHz or more in HSE06, and the mean is of the changes' sizes, in the principal value whose axis lies nearest to that of HSE06's largest.", "DD-PBE0": {"overlap_of_the_atoms'_spins": 0.98, "shells_with_the_same_sign_of_a": "7 of 7", "same_strongest_shell": true, "mean_change_in_the_largest_principal_value_percent": 4}, "r²SCAN": {"overlap_of_the_atoms'_spins": 0.98, "shells_with_the_same_sign_of_a": "7 of 7", "same_strongest_shell": true, "mean_change_in_the_largest_principal_value_percent": 8}, "PBEsol": {"overlap_of_the_atoms'_spins": 0.9, "shells_with_the_same_sign_of_a": "7 of 7", "same_strongest_shell": true, "mean_change_in_the_largest_principal_value_percent": 17}}, "host_crystal": {"space_group": "P6_3mc", "primitive_cell_Å": ["3.1839 0.0000 0.0000", "-1.5920 2.7574 0.0000", "0.0000 0.0000 5.1846"], "supercell_matrix": [[3, -1, 1], [-2, -3, 2], [1, -2, -2]], "nearest_image_Å": 12.6}, "run_times": ["a rough start in PBEsol or PBEsol+U, an HSE06 relaxation, and the couplings in HSE06 and then in the three other methods, and in PBEsol on a mesh, in VASP (157 atoms): 7,420 s on 32 vCPUs (AMD EPYC)."]}